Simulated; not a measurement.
{"formula": "ZnAl2S4", "space_group": "Fd-3m", "property": "vacancy", "of": {"defect": "Zn vacancy", "charge": 0}, "method": {"name": "r²SCAN supercell, relaxed in a fixed cell", "program": "dft", "known_error": "In 25 pure metals the vacancy's energy was 0.3 eV from the measured one on average and up to 1.1 eV off, and five vacancies other than O's in compounds with a gap were 0.2 to 1.1 eV too low; no alloy or metallic compound was checked, and of magnetic compounds only two oxides, whose O vacancies were 0.3 and 0.9 eV too high."}, "notes": ["Those differ slightly, which adds to the error of any difference between the runs, and can by itself fail a check.", "It is in a supercell of 70 atoms that repeats every 10.0 Å.", "In the compound the chemical potential of Zn is at most its element's, and wherever it is lower, the vacancy costs less by as much.", "Only the neutral defect was calculated, though in a crystal with a gap a charged one may cost less.", "The remaining notes are on the crystal's structure and ground state.", "The gap in r²SCAN is typically 20 to 30% too narrow, by our tests."], "values": {"formation_energy_with_its_atom_put_in_its_element_eV": 4.53, "the_same_with_no_atom_moved_eV": 4.63, "element_as": "hcp Zn (space group P6_3/mmc)", "change_of_net_moment_muB": 2.0}, "structure": {"origin_choice": 2, "cell": {"a": 10.017}, "sites": [["Zn", "8a", 0.125, 0.125, 0.125], ["Al", "16d", 0.5, 0.5, 0.5], ["S", "32e", 0.2593, 0.2593, 0.2593]], "relaxed_in": "r²SCAN", "starting_structure": "a measured one from the Crystallography Open Database"}, "ground_state": {"method": "r²SCAN", "program": "dft", "energy_above_hull_meV_per_atom": 0, "magnetic_order": "none"}, "notes_on_the_results": {"notes": ["Relaxing moves the nearest atoms: 4 S by 0.02 Å outwards.", "The crystal's gap in r²SCAN is 2.92 eV, and the vacancy leaves 2.0 empty states about 0.1 eV above the valence band.", "A learned potential (PET-OMat) gave DFT its first guess, and found no other low minimum by pushing the atoms around this vacancy. A further starting structure for DFT had a new bond between two of the vacancy's anions. That gave no clearly lower form."]}, "run_times": {"this_property": ["The learned potential PET-OMat, relaxations of a supercell with a vacancy (69 atoms, 1 defect position): 32 s on 16 vCPUs (Intel Xeon).", "r²SCAN relaxation in a fixed cell, 5 runs (4 k-points): from 17 s (69 atoms, 4 steps) to 38 s (69 atoms, spin-polarised, 4 steps) on 16 vCPUs (AMD EPYC), summing to 2.3 min.", "r²SCAN single point, 9 runs (69 atoms, spin-polarised): from 22 s (4 k-points) to 44 s (3×3×3 k-mesh) on 16 vCPUs (AMD EPYC), summing to 4.1 min.", "r²SCAN single point, 2 runs (14 atoms): 6 s (20 k-points) and 11 s (135 k-points) on 4 vCPUs (AMD EPYC).", "r²SCAN single point (69 atoms, 4 k-points, spin-polarised): 93 s on 16 vCPUs (AMD EPYC).", "Together these used 2.3 vCPU-hours.", "Its runs, timed or not, include those on the perfect crystal, but not any shared ones behind its element's energy."]}}